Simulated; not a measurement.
{"material": "Pt on O-terminated diamond(110)", "family": "contacts to diamond", "design": {"semiconductor": "diamond", "face": "(110)", "contact": "Pt", "termination": "O"}, "name": "Pt on O-terminated diamond(110)", "semiconductor": "diamond", "semiconductor_face": "(110)", "contact": "Pt", "contact_structure": "fcc", "contact_space_group": "Fm-3m", "spin": "none, so any magnetic order is left out", "terminating_element": "O", "segregated_element": null, "method": "Periodic cells of alternating semiconductor and contact, each with two interfaces and its own orientation of the contact, which takes the strain. The learned potential PET-MAD chose each cell's endings and arrangement. Our DFT code then relaxed all but the semiconductor's middle in r²SCAN (PAW, 480 eV). A barrier joins r²SCAN's Fermi level to the bulk's HSE06 band edges through the electrostatic potential in that middle, with spin–orbit coupling in the valence edge. It and the interface energy are means of the cell's two interfaces. The interface energy is against the bulk semiconductor and the strained contact, whose strain energy is the learned potential's, at the chemical potentials given, which are in the middle of any range that is left free, and against the pure element for any added atoms. That with no reservoir has each cell at the potentials that favour it least, of those that the two crystals allow. A relaxation has settled once its forces are under 0.12 eV/Å and the next step promises under 0.03 eV, or once they are under 0.35 eV/Å and two steps have gained under 0.03 eV.", "check_against_measurements": {"summary": "This method failed its comparison with measurements on such contacts. Against published hole barriers of 38 contacts on bare or terminated diamond, it was 0.62 eV off (root mean square), and 0.31 eV too high on average. The difference between two contacts or terminations was 0.66 eV off, which ties with the 0.67 eV of predicting none. Compounds and interface energies are unchecked. That comparison came before terminated faces were made to keep their order, and a rerun of most of those cases was no better. The calculated gap is 5.30 eV, against a measured 5.47 (as quoted by Baumann and Nemanich, Journal of Applied Physics 83, 2072, 1998). So these values are this method's, and aren't known to be a real contact's.", "properties": {}}, "notes": ["every interface is clean and at 0 K; the search lets the outer 3 to 4 Å of each crystal mix, which for a reactive metal can take up most or all of the contact, as that may be only 11 Å thick", "the search is short and can miss the lowest arrangement, and the barriers have no image lowering or band bending", "the k-mesh is shifted to leave out the zone's centre, so states at a band's very edge aren't sampled; a negative barrier means that the Fermi level lies in the band, and its size is rough", "VASP supplied the band edges' small steps from the k-mesh to the true extrema, and the spin–orbit shift", "each face has one terminating atom for each of its outer atoms, and the search favoured arrangements that keep that layer on it under the contact"], "electron_barrier_eV": 2.67, "hole_barrier_eV": 2.62, "hse06_band_gap_eV": 5.3, "interface_energy_J_per_m2": 3.4, "interface_energy_with_no_reservoir_J_per_m2": 3.4, "values_are": "means over the cells", "cells_without_a_result": 0, "barrier_standard_error_eV": 0.81, "barrier_standard_error_is": "from these cells' scatter", "chemical_potentials_against_the_elements_eV": {"C": 0.0, "Pt": 0.0}, "cells": [{"contact_face": "(100)", "contact_strains_percent": [1.0, -4.7], "area_angstrom2": 44.8, "formula": "C140O20Pt38", "electron_barrier_eV": 3.48, "hole_barrier_eV": 1.82, "interface_energy_J_per_m2": 3.15, "k_mesh": [4, 4, 1], "largest_force_eV_per_angstrom": 0.342, "relaxation_settled": true, "thickest_mixed_layer_angstrom": 0.0, "contact_atoms": 38, "contact_atoms_over_3.6_angstrom_from_the_semiconductors": 31, "structure_from_the_learned_potential": {"lattice_angstrom": [[-5.035, 3.561, 0.0], [-2.518, -7.121, 0.0], [-2.474, 1.634, 34.255]], "species": ["Pt", "Pt", "Pt", "Pt", "Pt", "Pt", "Pt", "Pt", "Pt", "Pt", "Pt", "O", "O", "O", "O", "O", "O", "O", "O", "O", "O", "C", "C", "C", "C", "C", "C", "C", "C", "C", "C", "C", "C", "C", "C", "C", "C", "C", "C", "C", "C", "C", "C", "C", "C", "C", "C", "C", "C", "C", "C", "C", "C", "C", "C", "C", "C", "C", "C", "C", "C", "C", "C", "C", "C", "C", "C", "C", "C", "C", "C", "C", "C", "C", "C", "C", "C", "C", "C", "C", "C", "C", "C", "C", "C", "C", "C", "C", "C", "C", "C", "C", "C", "C", "C", "C", "C", "C", "C", "C", "C", "C", "C", "C", "C", "C", "C", "C", "C", "C", "C", "C", "C", "C", "C", "C", "C", "C", "C", "C", "C", "C", "C", "C", "C", "C", "C", "C", "C", "C", "C", "C", "C", "C", "C", "C", "C", "C", "C", "C", "C", "C", "C", "C", "C", "C", "C", "C", "C", "C", "C", "C", "C", "C", "C", "C", "C", "C", "C", "C", "C", "O", "O", "O", "O", "O", "O", "O", "O", "O", "O", "Pt", "Pt", "Pt", "Pt", "Pt", "Pt", "Pt", "Pt", "Pt", "Pt", "Pt", "Pt", "Pt", "Pt", "Pt", "Pt", "Pt", "Pt", "Pt", "Pt", "Pt", "Pt", "Pt", "Pt", "Pt", "Pt", "Pt"], "cartesian_positions_angstrom": [[-2.409, -0.82, -13.282], [-3.504, 1.64, -13.29], [-3.554, -4.321, -13.256], [-7.209, -3.039, -13.221], [-6.207, 0.312, -13.144], [-4.794, -1.986, -13.016], [-0.463, -1.264, -11.544], [-1.771, 1.057, -11.387], [-4.233, 0.03, -11.276], [-3.206, -2.945, -11.052], [-5.729, -3.684, -10.981], [-3.362, -6.074, -9.596], [-5.217, -0.275, -9.546], [-6.242, -2.32, -9.499], [-2.499, -4.069, -9.453], [-2.187, -0.887, -9.411], [-1.424, -2.031, -9.365], [-3.954, -2.075, -9.362], [-4.879, -4.34, -9.27], [-4.569, 2.36, -8.89], [-3.125, 0.749, -8.844], [-1.021, 0.69, -8.294], [-2.259, -0.111, -8.271], [-5.168, 0.144, -8.25], [-6.212, -2.772, -8.2], [-2.571, -3.534, -8.198], [-3.809, -2.691, -8.171], [-4.146, 1.238, -8.159], [-4.992, -3.628, -8.134], [-1.383, -2.647, -8.091], [-4.852, 3.413, -8.012], [-5.044, -0.858, -6.996], [-6.275, -1.772, -6.996], [-3.732, -5.397, -6.981], [-2.521, -4.485, -6.98], [-3.783, -1.738, -6.97], [-2.517, -0.87, -6.939], [-5.015, -4.517, -6.918], [-1.285, -1.759, -6.872], [-3.802, 1.791, -6.815], [-5.026, 2.676, -6.753], [-5.043, 0.002, -5.684], [-2.526, -3.564, -5.694], [-3.785, -2.663, -5.689], [-6.286, -2.664, -5.682], [-2.518, 0.01, -5.672], [-5.027, -3.572, -5.671], [-3.77, -6.231, -5.671], [-1.271, -2.674, -5.651], [-3.777, 0.874, -5.641], [-7.558, -3.543, -5.597], [-5.04, -0.891, -4.422], [-2.525, -4.449, -4.422], [-6.291, -1.775, -4.418], [-3.779, -1.782, -4.418], [-2.521, -0.892, -4.412], [-3.78, -5.337, -4.412], [-5.033, -4.451, -4.402], [-1.266, -1.778, -4.392], [-3.778, 1.776, -4.392], [-5.033, 2.674, -4.374], [-2.518, 0.0, -3.147], [-3.777, -2.67, -3.147], [-5.036, -3.561, -3.147], [-3.777, 0.89, -3.147], [0.0, 0.0, -3.147], [-1.259, -2.67, -3.147], [-2.518, -3.561, -3.147], [-1.259, 0.89, -3.147], [-5.036, 0.0, -3.147], [-6.294, -2.67, -3.147], [-3.777, -5.341, -1.888], [-2.518, -0.89, -1.888], [-3.777, -1.78, -1.888], [-5.036, -4.451, -1.888], [-6.294, -1.78, -1.888], [-5.036, 2.67, -1.888], [-1.259, -1.78, -1.888], [-2.518, -4.451, -1.888], [-3.777, 1.78, -1.888], [-5.036, -0.89, -1.888], [-2.518, -3.561, -0.629], [-1.259, 0.89, -0.629], [-2.518, 0.0, -0.629], [-3.777, -2.67, -0.629], [-5.036, 0.0, -0.629], [-6.294, -2.67, -0.629], [0.0, 0.0, -0.629], [-1.259, -2.67, -0.629], [-5.036, -3.561, -0.629], [-3.777, 0.89, -0.629], [-1.259, -1.78, 0.629], [-2.518, -4.451, 0.629], [-3.777, -5.341, 0.629], [-2.518, -0.89, 0.629], [-3.777, 1.78, 0.629], [-5.036, -0.89, 0.629], [-6.294, -1.78, 0.629], [-5.036, 2.67, 0.629], [-3.777, -1.78, 0.629], [-5.036, -4.451, 0.629], [0.0, 0.0, 1.888], [-1.259, -2.67, 1.888], [-2.518, -3.561, 1.888], [-1.259, 0.89, 1.888], [-5.036, -3.561, 1.888], [-3.777, 0.89, 1.888], [-5.036, 0.0, 1.888], [-6.294, -2.67, 1.888], [-2.518, 0.0, 1.888], [-3.777, -2.67, 1.888], [-6.294, -1.78, 3.147], [-5.036, 2.67, 3.147], [-1.259, -1.78, 3.147], [-2.518, -4.451, 3.147], [-3.777, -1.78, 3.147], [-5.036, -4.451, 3.147], [-3.777, 1.78, 3.147], [-5.036, -0.89, 3.147], [-3.777, -5.341, 3.147], [-2.518, -0.89, 3.147], [-1.26, -2.668, 4.376], [-5.036, -0.001, 4.395], [-2.526, -3.561, 4.4], [-2.514, -7.119, 4.411], [-3.772, 0.89, 4.405], [-1.266, 0.888, 4.404], [-2.524, 0.001, 4.412], [-5.039, -3.56, 4.416], [-6.301, -2.672, 4.418], [-3.781, -2.673, 4.418], [-1.262, -1.767, 5.598], [-2.533, -4.457, 5.656], [-5.038, -0.904, 5.65], [-3.789, -5.35, 5.662], [-2.515, -0.903, 5.668], [-5.024, 2.672, 5.668], [-3.767, 1.769, 5.674], [-5.044, -4.441, 5.679], [-6.303, -1.776, 5.687], [-3.78, -1.772, 5.689], [-1.251, -2.663, 6.764], [-5.061, 0.012, 6.837], [-2.546, -3.538, 6.889], [-1.27, 0.854, 6.916], [-3.755, 0.822, 6.936], [-7.541, -3.554, 6.953], [-5.05, -3.514, 6.961], [-2.476, -0.064, 6.965], [-3.778, -2.652, 6.972], [-6.312, -2.64, 6.99], [-1.083, -1.911, 8.016], [-2.659, -4.438, 8.1], [-3.835, -5.362, 8.114], [-3.727, 1.732, 8.138], [-5.083, -4.459, 8.141], [-4.958, 2.587, 8.163], [-5.401, -0.55, 8.175], [-6.43, -1.628, 8.258], [-2.274, -1.067, 8.287], [-3.505, -1.886, 8.336], [-4.37, -1.005, 8.895], [-5.87, 0.582, 8.906], [-3.778, -5.927, 9.298], [-5.12, -3.826, 9.321], [-3.654, 1.09, 9.339], [-2.81, -3.934, 9.42], [-5.011, 3.084, 9.434], [-3.33, -2.646, 9.539], [-6.415, -2.042, 9.564], [-2.194, -0.591, 9.586], [-3.686, 2.439, 10.789], [-5.594, -0.973, 11.094], [-1.901, -1.89, 11.123], [-4.775, 0.951, 12.693], [-6.168, -2.87, 12.749], [-4.754, -5.104, 12.843], [-2.364, -3.858, 12.882], [-3.716, -1.494, 12.924], [-1.078, -0.297, 12.946], [-2.959, 0.272, 14.925], [-1.672, -2.11, 14.945], [-5.448, -0.934, 14.879], [-4.168, -3.314, 14.93], [-2.92, -5.684, 14.878], [-4.173, 2.646, 14.88], [-3.527, -1.54, 16.962], [-2.232, -3.901, 16.937], [-6.045, -2.716, 16.959], [-4.778, -5.076, 16.949], [-1.008, -0.347, 16.944], [-4.767, 0.85, 16.956], [-4.101, -3.308, 19.018], [-2.873, -5.657, 18.955], [-4.117, 2.632, 18.989], [-2.872, 0.246, 18.986], [-1.638, -2.141, 19.018], [-5.382, -0.953, 18.99]]}, "structure_relaxed_in_r2scan": {"lattice_angstrom": [[-5.035, 3.561, 0.0], [-2.518, -7.121, 0.0], [-2.633, 1.685, 34.215]], "species": ["Pt", "Pt", "Pt", "Pt", "Pt", "Pt", "Pt", "Pt", "Pt", "Pt", "Pt", "O", "O", "O", "O", "O", "O", "O", "O", "O", "O", "C", "C", "C", "C", "C", "C", "C", "C", "C", "C", "C", "C", "C", "C", "C", "C", "C", "C", "C", "C", "C", "C", "C", "C", "C", "C", "C", "C", "C", "C", "C", "C", "C", "C", "C", "C", "C", "C", "C", "C", "C", "C", "C", "C", "C", "C", "C", "C", "C", "C", "C", "C", "C", "C", "C", "C", "C", "C", "C", "C", "C", "C", "C", "C", "C", "C", "C", "C", "C", "C", "C", "C", "C", "C", "C", "C", "C", "C", "C", "C", "C", "C", "C", "C", "C", "C", "C", "C", "C", "C", "C", "C", "C", "C", "C", "C", "C", "C", "C", "C", "C", "C", "C", "C", "C", "C", "C", "C", "C", "C", "C", "C", "C", "C", "C", "C", "C", "C", "C", "C", "C", "C", "C", "C", "C", "C", "C", "C", "C", "C", "C", "C", "C", "C", "C", "C", "C", "C", "C", "C", "O", "O", "O", "O", "O", "O", "O", "O", "O", "O", "Pt", "Pt", "Pt", "Pt", "Pt", "Pt", "Pt", "Pt", "Pt", "Pt", "Pt", "Pt", "Pt", "Pt", "Pt", "Pt", "Pt", "Pt", "Pt", "Pt", "Pt", "Pt", "Pt", "Pt", "Pt", "Pt", "Pt"], "cartesian_positions_angstrom": [[-2.292, -0.826, -13.34], [-3.43, 1.615, -13.342], [-3.367, -4.348, -13.19], [-7.13, -3.109, -13.212], [-6.038, 0.32, -13.308], [-4.7, -2.035, -13.187], [-0.44, -1.357, -11.534], [-1.745, 0.987, -11.413], [-4.192, -0.087, -11.353], [-3.294, -2.864, -11.071], [-5.701, -3.774, -11.045], [-3.331, -6.085, -9.598], [-5.235, -0.229, -9.592], [-6.243, -2.284, -9.434], [-2.578, -4.042, -9.459], [-2.227, -0.888, -9.42], [-1.445, -2.021, -9.396], [-3.992, -2.04, -9.303], [-4.873, -4.333, -9.249], [-4.559, 2.372, -8.897], [-3.126, 0.755, -8.861], [-1.008, 0.691, -8.312], [-2.256, -0.104, -8.288], [-5.18, 0.15, -8.286], [-6.219, -2.742, -8.184], [-2.589, -3.538, -8.209], [-3.837, -2.655, -8.148], [-4.141, 1.232, -8.165], [-4.997, -3.65, -8.129], [-1.398, -2.633, -8.122], [-4.847, 3.401, -8.022], [-5.058, -0.848, -6.995], [-6.28, -1.766, -6.979], [-3.727, -5.393, -6.979], [-2.523, -4.474, -6.974], [-3.798, -1.724, -6.952], [-2.521, -0.853, -6.943], [-5.012, -4.522, -6.914], [-1.292, -1.752, -6.882], [-3.803, 1.786, -6.818], [-5.024, 2.674, -6.764], [-5.048, 0.011, -5.688], [-2.528, -3.554, -5.695], [-3.783, -2.652, -5.682], [-6.276, -2.666, -5.678], [-2.514, 0.012, -5.668], [-5.015, -3.571, -5.673], [-3.761, -6.233, -5.67], [-1.276, -2.667, -5.658], [-3.778, 0.874, -5.639], [-7.548, -3.547, -5.602], [-5.041, -0.887, -4.422], [-2.516, -4.443, -4.425], [-6.288, -1.776, -4.416], [-3.778, -1.776, -4.411], [-2.516, -0.89, -4.409], [-3.777, -5.327, -4.41], [-5.036, -4.445, -4.406], [-1.261, -1.78, -4.396], [-3.776, 1.779, -4.39], [-5.032, 2.674, -4.375], [-2.518, 0.0, -3.147], [-3.777, -2.67, -3.147], [-5.036, -3.561, -3.147], [-3.777, 0.89, -3.147], [0.0, 0.0, -3.147], [-1.259, -2.67, -3.147], [-2.518, -3.561, -3.147], [-1.259, 0.89, -3.147], [-5.036, 0.0, -3.147], [-6.294, -2.67, -3.147], [-3.777, -5.341, -1.888], [-2.518, -0.89, -1.888], [-3.777, -1.78, -1.888], [-5.036, -4.451, -1.888], [-6.294, -1.78, -1.888], [-5.036, 2.67, -1.888], [-1.259, -1.78, -1.888], [-2.518, -4.451, -1.888], [-3.777, 1.78, -1.888], [-5.036, -0.89, -1.888], [-2.518, -3.561, -0.629], [-1.259, 0.89, -0.629], [-2.518, 0.0, -0.629], [-3.777, -2.67, -0.629], [-5.036, 0.0, -0.629], [-6.294, -2.67, -0.629], [0.0, 0.0, -0.629], [-1.259, -2.67, -0.629], [-5.036, -3.561, -0.629], [-3.777, 0.89, -0.629], [-1.259, -1.78, 0.629], [-2.518, -4.451, 0.629], [-3.777, -5.341, 0.629], [-2.518, -0.89, 0.629], [-3.777, 1.78, 0.629], [-5.036, -0.89, 0.629], [-6.294, -1.78, 0.629], [-5.036, 2.67, 0.629], [-3.777, -1.78, 0.629], [-5.036, -4.451, 0.629], [0.0, 0.0, 1.888], [-1.259, -2.67, 1.888], [-2.518, -3.561, 1.888], [-1.259, 0.89, 1.888], [-5.036, -3.561, 1.888], [-3.777, 0.89, 1.888], [-5.036, 0.0, 1.888], [-6.294, -2.67, 1.888], [-2.518, 0.0, 1.888], [-3.777, -2.67, 1.888], [-6.294, -1.78, 3.147], [-5.036, 2.67, 3.147], [-1.259, -1.78, 3.147], [-2.518, -4.451, 3.147], [-3.777, -1.78, 3.147], [-5.036, -4.451, 3.147], [-3.777, 1.78, 3.147], [-5.036, -0.89, 3.147], [-3.777, -5.341, 3.147], [-2.518, -0.89, 3.147], [-1.256, -2.666, 4.379], [-5.04, -0.006, 4.396], [-2.521, -3.556, 4.398], [-2.517, -7.122, 4.411], [-3.777, 0.887, 4.409], [-1.264, 0.891, 4.403], [-2.521, 0.003, 4.413], [-5.042, -3.563, 4.418], [-6.302, -2.671, 4.417], [-3.784, -2.674, 4.417], [-1.259, -1.771, 5.607], [-2.536, -4.453, 5.656], [-5.039, -0.902, 5.653], [-3.787, -5.351, 5.664], [-2.51, -0.899, 5.677], [-5.017, 2.668, 5.671], [-3.759, 1.764, 5.677], [-5.039, -4.441, 5.682], [-6.304, -1.77, 5.686], [-3.779, -1.768, 5.685], [-1.255, -2.66, 6.784], [-5.063, 0.009, 6.843], [-2.561, -3.529, 6.891], [-1.265, 0.847, 6.91], [-3.75, 0.818, 6.94], [-7.529, -3.548, 6.944], [-5.054, -3.516, 6.954], [-2.47, -0.064, 6.98], [-3.793, -2.638, 6.969], [-6.308, -2.63, 6.985], [-1.084, -1.91, 8.033], [-2.68, -4.418, 8.115], [-3.813, -5.403, 8.129], [-3.72, 1.716, 8.143], [-5.103, -4.42, 8.153], [-4.966, 2.611, 8.165], [-5.408, -0.541, 8.188], [-6.444, -1.625, 8.268], [-2.279, -1.076, 8.33], [-3.511, -1.896, 8.346], [-4.381, -1.001, 8.909], [-5.856, 0.597, 8.935], [-3.83, -5.95, 9.271], [-5.163, -3.784, 9.282], [-3.619, 1.104, 9.333], [-2.821, -3.912, 9.414], [-4.992, 3.109, 9.401], [-3.368, -2.651, 9.527], [-6.466, -2.024, 9.578], [-2.218, -0.66, 9.659], [-3.621, 2.428, 10.848], [-5.483, -1.054, 11.06], [-1.746, -1.914, 11.131], [-4.665, 0.911, 12.733], [-6.026, -2.897, 12.768], [-4.583, -5.121, 12.797], [-2.212, -3.869, 12.851], [-3.605, -1.548, 12.9], [-0.947, -0.294, 12.935], [-2.891, 0.271, 14.873], [-1.598, -2.104, 14.898], [-5.379, -0.951, 14.822], [-4.103, -3.338, 14.91], [-2.844, -5.692, 14.851], [-4.096, 2.627, 14.853], [-3.518, -1.524, 16.902], [-2.205, -3.903, 16.877], [-6.016, -2.72, 16.911], [-4.756, -5.074, 16.905], [-0.987, -0.328, 16.889], [-4.75, 0.868, 16.905], [-4.113, -3.315, 18.957], [-2.876, -5.658, 18.895], [-4.113, 2.678, 18.963], [-2.893, 0.286, 18.918], [-1.638, -2.096, 18.898], [-5.409, -0.94, 18.922]]}}, {"contact_face": "(111)", "contact_strains_percent": [4.3, -4.2], "area_angstrom2": 53.8, "formula": "C156O24Pt48", "electron_barrier_eV": 1.87, "hole_barrier_eV": 3.43, "interface_energy_J_per_m2": 3.65, "k_mesh": [6, 4, 1], "largest_force_eV_per_angstrom": 0.152, "relaxation_settled": true, "thickest_mixed_layer_angstrom": 0.0, "contact_atoms": 48, "contact_atoms_over_3.6_angstrom_from_the_semiconductors": 48, "structure_from_the_learned_potential": {"lattice_angstrom": [[5.035, 0.0, 0.0], [0.0, 10.682, 0.0], [-0.536, -1.278, 35.569]], "species": ["Pt", "Pt", "Pt", "Pt", "Pt", "Pt", "Pt", "Pt", "Pt", "Pt", "Pt", "Pt", "Pt", "Pt", "Pt", "Pt", "O", "O", "O", "O", "O", "O", "O", "O", "O", "O", "O", "O", "C", "C", "C", "C", "C", "C", "C", "C", "C", "C", "C", "C", "C", "C", "C", "C", "C", "C", "C", "C", "C", "C", "C", "C", "C", "C", "C", "C", "C", "C", "C", "C", "C", "C", "C", "C", "C", "C", "C", "C", "C", "C", "C", "C", "C", "C", "C", "C", "C", "C", "C", "C", "C", "C", "C", "C", "C", "C", "C", "C", "C", "C", "C", "C", "C", "C", "C", "C", "C", "C", "C", "C", "C", "C", "C", "C", "C", "C", "C", "C", "C", "C", "C", "C", "C", "C", "C", "C", "C", "C", "C", "C", "C", "C", "C", "C", "C", "C", "C", "C", "C", "C", "C", "C", "C", "C", "C", "C", "C", "C", "C", "C", "C", "C", "C", "C", "C", "C", "C", "C", "C", "C", "C", "C", "C", "C", "C", "C", "C", "C", "C", "C", "C", "C", "C", "C", "C", "C", "C", "C", "C", "C", "C", "C", "C", "C", "C", "C", "C", "C", "C", "C", "C", "C", "C", "C", "O", "O", "O", "O", "O", "O", "O", "O", "O", "O", "O", "O", "Pt", "Pt", "Pt", "Pt", "Pt", "Pt", "Pt", "Pt", "Pt", "Pt", "Pt", "Pt", "Pt", "Pt", "Pt", "Pt", "Pt", "Pt", "Pt", "Pt", "Pt", "Pt", "Pt", "Pt", "Pt", "Pt", "Pt", "Pt", "Pt", "Pt", "Pt", "Pt"], "cartesian_positions_angstrom": [[4.853, 4.199, -14.884], [4.859, 1.528, -14.883], [2.343, 0.194, -14.881], [2.334, 8.205, -14.88], [2.34, 2.864, -14.881], [2.332, 5.534, -14.879], [4.85, 6.87, -14.877], [4.857, 9.541, -14.876], [1.921, 1.533, -12.54], [4.442, 2.868, -12.54], [1.916, 4.203, -12.538], [1.935, 9.543, -12.537], [4.439, 5.539, -12.537], [1.928, 6.874, -12.535], [4.455, 0.198, -12.534], [4.446, 8.209, -12.532], [3.593, 4.62, -9.583], [3.581, 8.185, -9.58], [2.705, 3.388, -9.576], [2.71, 6.942, -9.574], [3.591, 1.076, -9.566], [2.706, 10.524, -9.577], [1.192, 5.311, -9.28], [0.083, 6.254, -9.286], [1.196, 8.884, -9.273], [0.08, 2.702, -9.282], [1.187, 1.762, -9.275], [0.079, 9.827, -9.275], [3.794, 4.384, -8.171], [2.501, 3.633, -8.167], [3.799, 7.939, -8.17], [2.504, 7.186, -8.165], [3.797, 0.817, -8.161], [2.504, 0.072, -8.165], [0.051, 7.092, -8.118], [1.223, 0.918, -8.112], [1.218, 4.475, -8.112], [1.227, 8.038, -8.112], [0.04, 3.537, -8.115], [0.043, 10.661, -8.108], [2.51, 2.653, -6.966], [3.79, 8.918, -6.966], [3.791, 5.36, -6.967], [2.507, 6.209, -6.964], [2.509, 9.772, -6.964], [3.791, 1.797, -6.968], [0.011, 6.231, -6.887], [5.046, 2.669, -6.889], [1.253, 1.781, -6.884], [1.251, 5.341, -6.885], [1.253, 8.902, -6.884], [0.011, 9.787, -6.884], [2.521, 10.684, -5.681], [2.523, 7.117, -5.68], [3.777, 8.009, -5.68], [3.777, 0.89, -5.683], [2.521, 3.561, -5.681], [3.776, 4.45, -5.684], [5.039, 0.003, -5.648], [5.036, 3.562, -5.652], [5.034, 7.12, -5.648], [1.264, 4.447, -5.648], [1.267, 0.891, -5.648], [1.263, 8.006, -5.647], [2.526, 9.79, -4.416], [3.776, 1.78, -4.413], [3.777, 5.34, -4.413], [3.78, 8.904, -4.414], [2.524, 6.229, -4.413], [5.038, 9.791, -4.398], [2.52, 2.671, -4.417], [1.266, 5.34, -4.401], [5.037, 2.674, -4.4], [5.037, 6.23, -4.401], [1.263, 1.777, -4.402], [1.267, 8.904, -4.402], [0.0, 7.121, -3.147], [3.777, 4.451, -3.147], [0.0, 0.0, -3.147], [3.777, 8.011, -3.147], [0.0, 3.561, -3.147], [3.777, 0.89, -3.147], [2.518, 7.121, -3.147], [1.259, 4.451, -3.147], [2.518, 0.0, -3.147], [1.259, 8.011, -3.147], [2.518, 3.561, -3.147], [1.259, 0.89, -3.147], [1.259, 8.902, -1.888], [0.0, 6.231, -1.888], [1.259, 1.78, -1.888], [0.0, 9.792, -1.888], [1.259, 5.341, -1.888], [0.0, 2.67, -1.888], [3.777, 8.902, -1.888], [2.518, 6.231, -1.888], [3.777, 1.78, -1.888], [2.518, 9.792, -1.888], [3.777, 5.341, -1.888], [2.518, 2.67, -1.888], [2.518, 0.0, -0.629], [1.259, 8.011, -0.629], [2.518, 3.561, -0.629], [1.259, 0.89, -0.629], [2.518, 7.121, -0.629], [1.259, 4.451, -0.629], [0.0, 0.0, -0.629], [3.777, 8.011, -0.629], [0.0, 3.561, -0.629], [3.777, 0.89, -0.629], [0.0, 7.121, -0.629], [3.777, 4.451, -0.629], [3.777, 1.78, 0.629], [2.518, 9.792, 0.629], [3.777, 5.341, 0.629], [2.518, 2.67, 0.629], [3.777, 8.902, 0.629], [2.518, 6.231, 0.629], [1.259, 1.78, 0.629], [0.0, 9.792, 0.629], [1.259, 5.341, 0.629], [0.0, 2.67, 0.629], [1.259, 8.902, 0.629], [0.0, 6.231, 0.629], [0.0, 3.561, 1.888], [3.777, 0.89, 1.888], [0.0, 7.121, 1.888], [3.777, 4.451, 1.888], [0.0, 0.0, 1.888], [3.777, 8.011, 1.888], [2.518, 3.561, 1.888], [1.259, 0.89, 1.888], [2.518, 7.121, 1.888], [1.259, 4.451, 1.888], [2.518, 0.0, 1.888], [1.259, 8.011, 1.888], [1.259, 5.341, 3.147], [0.0, 2.67, 3.147], [1.259, 8.902, 3.147], [0.0, 6.231, 3.147], [1.259, 1.78, 3.147], [0.0, 9.792, 3.147], [3.777, 5.341, 3.147], [2.518, 2.67, 3.147], [3.777, 8.902, 3.147], [2.518, 6.231, 3.147], [3.777, 1.78, 3.147], [2.518, 9.792, 3.147], [3.777, 8.01, 4.392], [3.78, 4.443, 4.392], [5.041, 0.005, 4.391], [0.005, 7.128, 4.389], [3.776, 0.889, 4.393], [0.009, 3.563, 4.392], [2.519, 0.002, 4.42], [1.265, 4.449, 4.414], [1.268, 8.006, 4.414], [2.522, 7.121, 4.418], [1.265, 0.889, 4.411], [2.519, 3.562, 4.421], [5.03, 9.791, 5.627], [3.788, 8.91, 5.627], [5.031, 6.229, 5.621], [3.791, 5.342, 5.624], [5.033, 2.666, 5.625], [3.794, 1.781, 5.63], [1.249, 5.355, 5.702], [2.528, 9.771, 5.703], [1.246, 8.919, 5.7], [1.25, 1.792, 5.699], [2.533, 6.206, 5.7], [2.533, 2.642, 5.701], [5.005, 10.658, 6.849], [4.998, 3.531, 6.852], [3.818, 4.476, 6.851], [3.824, 8.044, 6.856], [3.826, 0.915, 6.856], [5.002, 7.102, 6.844], [1.245, 4.378, 6.905], [1.251, 0.818, 6.904], [2.538, 3.626, 6.9], [2.546, 0.064, 6.909], [1.253, 7.942, 6.905], [2.546, 7.188, 6.902], [4.973, 9.825, 8.014], [4.961, 6.275, 8.018], [3.858, 1.752, 8.022], [4.971, 2.698, 8.024], [3.858, 8.878, 8.024], [3.852, 5.323, 8.012], [1.456, 1.062, 8.316], [2.335, 10.501, 8.319], [2.344, 6.946, 8.314], [2.33, 3.386, 8.311], [1.447, 4.62, 8.317], [1.462, 8.18, 8.318], [0.524, 8.257, 11.297], [0.511, 0.247, 11.3], [3.031, 9.592, 11.304], [0.524, 5.587, 11.302], [3.041, 6.922, 11.303], [3.047, 4.251, 11.306], [0.52, 2.917, 11.305], [3.046, 1.582, 11.308], [0.105, 9.594, 13.642], [0.111, 6.924, 13.644], [2.628, 5.588, 13.647], [2.628, 8.259, 13.648], [2.62, 2.918, 13.65], [2.619, 0.248, 13.65], [0.103, 1.583, 13.649], [0.107, 4.253, 13.651], [2.325, 9.594, 15.986], [4.844, 8.259, 15.984], [2.323, 1.582, 15.987], [4.841, 0.246, 15.984], [2.324, 4.254, 15.987], [4.842, 2.918, 15.987], [2.326, 6.924, 15.986], [4.843, 5.589, 15.986], [2.084, 0.247, 18.349], [4.602, 9.593, 18.349], [2.082, 2.918, 18.35], [4.601, 1.583, 18.347], [2.081, 5.589, 18.35], [4.598, 4.254, 18.35], [2.084, 8.259, 18.349], [4.599, 6.924, 18.351]]}, "structure_relaxed_in_r2scan": {"lattice_angstrom": [[5.035, 0.0, 0.0], [0.0, 10.682, 0.0], [-0.463, -1.282, 35.898]], "species": ["Pt", "Pt", "Pt", "Pt", "Pt", "Pt", "Pt", "Pt", "Pt", "Pt", "Pt", "Pt", "Pt", "Pt", "Pt", "Pt", "O", "O", "O", "O", "O", "O", "O", "O", "O", "O", "O", "O", "C", "C", "C", "C", "C", "C", "C", "C", "C", "C", "C", "C", "C", "C", "C", "C", "C", "C", "C", "C", "C", "C", "C", "C", "C", "C", "C", "C", "C", "C", "C", "C", "C", "C", "C", "C", "C", "C", "C", "C", "C", "C", "C", "C", "C", "C", "C", "C", "C", "C", "C", "C", "C", "C", "C", "C", "C", "C", "C", "C", "C", "C", "C", "C", "C", "C", "C", "C", "C", "C", "C", "C", "C", "C", "C", "C", "C", "C", "C", "C", "C", "C", "C", "C", "C", "C", "C", "C", "C", "C", "C", "C", "C", "C", "C", "C", "C", "C", "C", "C", "C", "C", "C", "C", "C", "C", "C", "C", "C", "C", "C", "C", "C", "C", "C", "C", "C", "C", "C", "C", "C", "C", "C", "C", "C", "C", "C", "C", "C", "C", "C", "C", "C", "C", "C", "C", "C", "C", "C", "C", "C", "C", "C", "C", "C", "C", "C", "C", "C", "C", "C", "C", "C", "C", "C", "C", "O", "O", "O", "O", "O", "O", "O", "O", "O", "O", "O", "O", "Pt", "Pt", "Pt", "Pt", "Pt", "Pt", "Pt", "Pt", "Pt", "Pt", "Pt", "Pt", "Pt", "Pt", "Pt", "Pt", "Pt", "Pt", "Pt", "Pt", "Pt", "Pt", "Pt", "Pt", "Pt", "Pt", "Pt", "Pt", "Pt", "Pt", "Pt", "Pt"], "cartesian_positions_angstrom": [[4.865, 4.2, -15.096], [4.871, 1.529, -15.097], [2.355, 0.194, -15.095], [2.348, 8.206, -15.094], [2.351, 2.864, -15.096], [2.345, 5.535, -15.094], [4.863, 6.87, -15.092], [4.87, 9.541, -15.093], [1.926, 1.53, -12.758], [4.444, 2.866, -12.758], [1.922, 4.201, -12.758], [1.936, 9.542, -12.754], [4.444, 5.536, -12.755], [1.931, 6.872, -12.753], [4.455, 0.196, -12.755], [4.45, 8.208, -12.751], [3.563, 4.641, -9.571], [3.564, 8.197, -9.574], [2.73, 3.375, -9.574], [2.728, 6.932, -9.574], [3.563, 1.074, -9.574], [2.729, 10.49, -9.571], [1.203, 5.325, -9.263], [0.056, 6.245, -9.259], [1.2, 8.887, -9.262], [0.053, 2.686, -9.262], [1.201, 1.766, -9.262], [0.053, 9.807, -9.262], [3.786, 4.387, -8.17], [2.507, 3.624, -8.171], [3.785, 7.948, -8.171], [2.505, 7.185, -8.172], [3.785, 0.826, -8.172], [2.506, 0.062, -8.171], [0.034, 7.092, -8.123], [1.22, 0.92, -8.125], [1.222, 4.481, -8.125], [1.22, 8.041, -8.125], [0.037, 3.53, -8.124], [0.036, 10.651, -8.124], [2.503, 2.653, -6.962], [3.79, 8.92, -6.962], [3.789, 5.358, -6.961], [2.504, 6.214, -6.962], [2.504, 9.774, -6.962], [3.789, 1.798, -6.962], [0.008, 6.231, -6.885], [5.043, 2.671, -6.885], [1.249, 1.779, -6.886], [1.25, 5.339, -6.886], [1.249, 8.901, -6.886], [0.008, 9.794, -6.885], [2.518, 10.682, -5.68], [2.518, 7.122, -5.681], [3.776, 8.012, -5.681], [3.775, 0.89, -5.68], [2.518, 3.56, -5.68], [3.775, 4.45, -5.68], [5.033, 0.002, -5.649], [5.034, 3.562, -5.65], [5.034, 7.123, -5.65], [1.26, 4.449, -5.65], [1.26, 0.888, -5.65], [1.26, 8.01, -5.651], [2.519, 9.791, -4.412], [3.774, 1.781, -4.412], [3.774, 5.342, -4.412], [3.774, 8.902, -4.412], [2.52, 6.231, -4.412], [5.033, 9.792, -4.4], [2.52, 2.669, -4.411], [1.261, 5.34, -4.4], [5.033, 2.671, -4.4], [5.033, 6.232, -4.4], [1.261, 1.78, -4.4], [1.261, 8.9, -4.4], [0.0, 7.121, -3.147], [3.777, 4.451, -3.147], [0.0, 0.0, -3.147], [3.777, 8.011, -3.147], [0.0, 3.561, -3.147], [3.777, 0.89, -3.147], [2.518, 7.121, -3.147], [1.259, 4.451, -3.147], [2.518, 0.0, -3.147], [1.259, 8.011, -3.147], [2.518, 3.561, -3.147], [1.259, 0.89, -3.147], [1.259, 8.902, -1.888], [0.0, 6.231, -1.888], [1.259, 1.78, -1.888], [0.0, 9.792, -1.888], [1.259, 5.341, -1.888], [0.0, 2.67, -1.888], [3.777, 8.902, -1.888], [2.518, 6.231, -1.888], [3.777, 1.78, -1.888], [2.518, 9.792, -1.888], [3.777, 5.341, -1.888], [2.518, 2.67, -1.888], [2.518, 0.0, -0.629], [1.259, 8.011, -0.629], [2.518, 3.561, -0.629], [1.259, 0.89, -0.629], [2.518, 7.121, -0.629], [1.259, 4.451, -0.629], [0.0, 0.0, -0.629], [3.777, 8.011, -0.629], [0.0, 3.561, -0.629], [3.777, 0.89, -0.629], [0.0, 7.121, -0.629], [3.777, 4.451, -0.629], [3.777, 1.78, 0.629], [2.518, 9.792, 0.629], [3.777, 5.341, 0.629], [2.518, 2.67, 0.629], [3.777, 8.902, 0.629], [2.518, 6.231, 0.629], [1.259, 1.78, 0.629], [0.0, 9.792, 0.629], [1.259, 5.341, 0.629], [0.0, 2.67, 0.629], [1.259, 8.902, 0.629], [0.0, 6.231, 0.629], [0.0, 3.561, 1.888], [3.777, 0.89, 1.888], [0.0, 7.121, 1.888], [3.777, 4.451, 1.888], [0.0, 0.0, 1.888], [3.777, 8.011, 1.888], [2.518, 3.561, 1.888], [1.259, 0.89, 1.888], [2.518, 7.121, 1.888], [1.259, 4.451, 1.888], [2.518, 0.0, 1.888], [1.259, 8.011, 1.888], [1.259, 5.341, 3.147], [0.0, 2.67, 3.147], [1.259, 8.902, 3.147], [0.0, 6.231, 3.147], [1.259, 1.78, 3.147], [0.0, 9.792, 3.147], [3.777, 5.341, 3.147], [2.518, 2.67, 3.147], [3.777, 8.902, 3.147], [2.518, 6.231, 3.147], [3.777, 1.78, 3.147], [2.518, 9.792, 3.147], [3.774, 8.01, 4.393], [3.773, 4.449, 4.393], [5.036, 0.001, 4.394], [0.001, 7.123, 4.394], [3.774, 0.888, 4.392], [0.0, 3.562, 4.393], [2.516, -0.002, 4.42], [1.259, 4.452, 4.42], [1.259, 8.012, 4.42], [2.516, 7.12, 4.42], [1.259, 0.89, 4.42], [2.515, 3.56, 4.42], [5.026, 9.792, 5.629], [3.784, 8.899, 5.629], [5.025, 6.232, 5.629], [3.784, 5.339, 5.629], [5.026, 2.671, 5.628], [3.783, 1.778, 5.628], [1.244, 5.359, 5.703], [2.53, 9.774, 5.703], [1.245, 8.918, 5.704], [1.244, 1.797, 5.703], [2.53, 6.213, 5.703], [2.529, 2.652, 5.702], [4.995, 10.651, 6.868], [4.997, 3.532, 6.865], [3.811, 4.481, 6.868], [3.81, 8.04, 6.867], [3.81, 0.92, 6.867], [4.996, 7.091, 6.868], [1.247, 4.388, 6.912], [1.246, 0.825, 6.912], [2.526, 3.624, 6.911], [2.525, 0.063, 6.911], [1.246, 7.947, 6.914], [2.525, 7.184, 6.912], [4.978, 9.809, 8.008], [4.977, 6.244, 8.004], [3.827, 1.764, 8.006], [4.973, 2.685, 8.001], [3.831, 8.888, 8.002], [3.83, 5.324, 8.007], [1.47, 1.076, 8.315], [2.304, 10.491, 8.313], [2.302, 6.933, 8.315], [2.302, 3.377, 8.313], [1.469, 4.644, 8.313], [1.468, 8.199, 8.316], [0.506, 8.26, 11.466], [0.498, 0.249, 11.468], [3.017, 9.594, 11.468], [0.508, 5.588, 11.47], [3.026, 6.924, 11.468], [3.03, 4.253, 11.473], [0.509, 2.918, 11.472], [3.029, 1.583, 11.474], [0.076, 9.594, 13.804], [0.081, 6.924, 13.805], [2.598, 5.588, 13.807], [2.598, 8.259, 13.806], [2.592, 2.918, 13.809], [2.59, 0.248, 13.807], [0.074, 1.583, 13.808], [0.078, 4.254, 13.809], [2.34, 9.594, 16.132], [4.859, 8.258, 16.131], [2.338, 1.582, 16.134], [4.856, 0.246, 16.132], [2.339, 4.254, 16.134], [4.856, 2.918, 16.134], [2.342, 6.924, 16.132], [4.858, 5.589, 16.134], [2.128, 0.247, 18.475], [4.647, 9.593, 18.475], [2.126, 2.918, 18.476], [4.645, 1.582, 18.474], [2.126, 5.588, 18.477], [4.642, 4.253, 18.476], [2.129, 8.258, 18.476], [4.645, 6.923, 18.477]]}}], "run_times": ["structure search with the learned potential PET-MAD, 4 runs (158 to 228 atoms): 1,187 to 1,811 s each on 16 vCPUs (AMD EPYC).", "r²SCAN relaxation in our DFT code, 2 runs (198 to 228 atoms): 361 to 720 s each on 16 vCPUs (AMD EPYC).", "r²SCAN single point in our DFT code, 2 runs (198 to 228 atoms): 883 to 1,228 s each on 16 vCPUs (AMD EPYC)."]}